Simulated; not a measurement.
{"formula": "WO3", "space_group": "P2_1/c", "property": "point defect", "of": {"defect": "Ge on W's site"}, "method": {"name": "HSE06 supercell at one k-point, with the atoms relaxed from where r²SCAN left them after a search in PBEsol, and corrected for its size", "program": "VASP 6.6.1, with our DFT code for the band gap and the permittivities, and pydefect 0.10.1 for the correction", "known_error": "This sort of defect wasn't checked systematically, but donors' levels deeper than 0.1 eV were 0.3 eV from measured ones on average, and anion vacancies' 0.5 eV; those tests had no relaxation in the hybrid. This method failed a later check on impurities of many sorts, though it would have passed without the cases in Ge. It missed 11 of 52 measured levels, and we allowed at most a fifth. With each missed one put at a band edge, it was off by 17% of the gap on average, and a guess of mid-gap by 24%. That leaves out 54 more, which it hadn't settled or hadn't been run for. Of the 33 in hosts other than Ge it missed 2, and was off by 9%, against that guess's 24%."}, "notes": ["Charges from +4 to −2 were calculated, in a supercell of 64 atoms whose images lie 10.4 Å apart. There, at one mean-value k-point, away from Γ, VASP relaxed 86 defect structures with PBEsol, and then, with r²SCAN, the best at each charge that the defect held. A relaxation stops, often at its first step in the second functional, once it is predicted to gain under 4 meV more in the first or 8 meV in the second, and that gain is counted. One that runs out of steps may have up to 50 meV left. The size correction (after Kumagai and Oba) uses a static permittivity of 10 to 60 by axis.", "This Ge has no valence electron left to give once the defect's charge is −2, so at +2 the further holes are on the host's atoms. Only the nearest neighbours are listed, so longer bonds may be left out.", "The remaining notes are on the crystal's structure and ground state.", "The gap in r²SCAN is typically 20 to 30% too narrow, by our tests."], "caution": "Some of these results are doubtful; see the notes after them.", "values": {"stable_charges": null, "transition_levels": null}, "structure": {"cell": {"a": 5.285, "b": 5.193, "c": 7.742, "beta": 91.37}, "sites": [["W", "4e", 0.2458, 0.2351, 0.2139], ["O", "4e", 0.0395, 0.5372, 0.2827], ["O", "4e", 0.2482, 0.1849, 0.4941], ["O", "4e", 0.4687, 0.5315, 0.7173]], "relaxed_in": "r²SCAN", "starting_structure": "a calculated one from the Materials Project"}, "ground_state": {"method": "r²SCAN", "program": "our DFT code", "energy_above_hull_meV_per_atom": 0, "magnetic_order": "none"}, "notes_on_the_results": {"notes": ["The defect's levels aren't settled, since at a charge of +3 a run didn't finish or didn't settle. The study goes on without counting those runs of the defect, so none of the numbers below is settled. That leaves no calculated state at a charge of +3, though one there may be stable. It may lie far lower, so any formation energy below may be far too high, and any charge beyond those that were calculated is a guess.", "VASP then relaxed the perfect cell and five of the defect's structures in HSE06, on the same lattice. The perfect cell's atoms moved by up to 0.06 Å, which gained 0.16 eV, and the defect's structures were given the same moves beforehand. The valence-band top is the perfect cell's highest level, moved by r²SCAN's step from its k-point to the true top. The gap of 3.08 eV is HSE06's by our DFT code on r²SCAN's structure, less the 0.01 eV by which relaxing narrowed it at the cell's k-point. These values leave out spin–orbit coupling, which narrows the ground state's gap by 0.02 eV.", "As the Fermi level rises through the gap, the defect's charge goes from +2 to −2. (+2/−2) lies 1.41 eV above the valence-band top and 1.67 eV below the conduction-band bottom. It takes more than one electron at once (negative U), and there the charge +1 lies 0.16 eV higher, 0 lies 0.54 eV higher and −1 lies 0.25 eV higher.", "Counting from the valence-band top, the study from r²SCAN's energies, in HSE06's gap of 3.09 eV on r²SCAN's structure, has (+2/−2) at 1.31 eV.", "At a charge of −2, it has 6 O at 1.81 to 2.15 Å, where W had 6 O at 1.74 to 2.18 Å. At a charge of +2, it has 5 O at 1.75 to 1.93 Å, where W had 5 O at 1.74 to 1.99 Å (of which 1 O is now 2.47 Å away), and lies 0.8 Å off the site, and one O atom has moved 2.5 Å off its site, and two O have formed a bond of 1.42 Å.", "The defect's own relaxation in HSE06 gained 0.07 eV at +2, 0.05 eV at +1, 0.03 eV at 0, 0.03 eV at −1 and 0.03 eV at −2.", "At a charge of +1 the defect can capture a hole from the valence-band top, which frees 1.57 eV. Its luminescence isn't settled, since its levels aren't, so these numbers are only for information. The atoms then rearrange, by 13.9 amu^½ Å in mass-weighted distance, and give 2.50 eV to phonons, which is more than that, so it gives off no light. Of that relaxation, 0.40 eV is the correction for the cell's size, mostly for the ions' polarisation beyond it. The motion and its forces are only those within the cell. An atom moves by 1.5 Å or more, so that distance is too long if a like site lies nearer. By the forces that set off that motion, the phonons' mean energy is 31 meV, and so the Huang–Rhys factor is 80. The two states' parabolas cross 0.09 eV up, which is the classical barrier to capture without light. Any error in HSE06's gap passes into these energies. This capture is at the level (+2/+1), 1.57 eV above the valence-band top and 1.51 eV below the conduction-band bottom. That isn't among the levels above, since the state at a charge of +1 misses being stable by 0.16 eV where it comes nearest. In that state, with one unpaired electron and 93% of the atoms' spin on two O, it has 5 O at 1.75 to 1.91 Å, where W had 5 O at 1.74 to 1.99 Å (of which 1 O is now 2.36 Å away), and lies 0.7 Å off the site, and one O atom has moved 1.5 Å off its site, and two O have formed a bond of 1.33 Å.", "At a charge of +4 at least one starting structure didn't settle, or rearranged the whole cell, and is left out.", "No functional gave this defect settled charges or levels, so there are none to compare."]}, "run_times": {"this_property": ["Our DFT code, r²SCAN single point (16 atoms, 48 k-points): 5 s on 4 vCPUs (AMD EPYC).", "Our DFT code, HSE06 single point with band energies (16 atoms, 48 k-points, bands at 4 k-points): 72 s on 16 vCPUs (Intel Xeon).", "Our DFT code, r²SCAN single point with band energies (16 atoms, 96 k-points, bands at 4 k-points): 7 s on 4 vCPUs (AMD EPYC).", "Our DFT code, r²SCAN DFPT Γ-point phonons, permittivity and Born charges with their ground state (16 atoms, 72 k-points, further k-points of its own for the field's response): 84 s on 16 vCPUs (Intel Xeon).", "pydefect, finite-size charge corrections, 76 runs: 1 to 5 s each on 4 vCPUs (AMD EPYC), summing to 3.3 min.", "Its runs, timed or not, include those on the perfect crystal, and the semilocal search for the defect's structures."]}}